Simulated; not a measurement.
{"formula": "Ba2HfSnO6", "space_group": "Fm-3m", "property": "surface energy and band edges", "of": {"face": "(1 0 0)", "terminations": ["HfSnO4, with Ba2O2 at 2.08 Å beneath it as cut", "Ba2O2, with HfSnO4 at 2.08 Å beneath it as cut"]}, "method": {"name": "r²SCAN on a slab, with HSE06 for the band edges that are marked so", "program": "dft", "known_error": "In our tests on ten faces, ionisation energies were on average 0.4 eV off in HSE06 and 0.8 in r²SCAN, and up to 1.1 and 1.7 too low (MgO), and seven faces' affinities 0.3 and 0.4 eV off on average, and up to 0.9 and 1.2; the surface energy is untested."}, "notes": ["The band edges are the crystal's own, and leave out the face's states in the gap, which either side may hold.", "The cut breaks 23.2 Ba–O (2.94 Å), 2.9 Hf–O (2.08 Å) and 2.9 Sn–O (2.07 Å) bonds per nm², for the two new faces together.", "The slab's two sides differ, so its energy and stress are their means, and any pair of numbers is in the order of the terminations.", "The slab is bare and stoichiometric. A learned potential (PET-OMat) chose its cut and starting positions, from which r²SCAN relaxed it, with its middle held. A reconstruction may have been missed.", "The values leave out spin–orbit coupling.", "The remaining notes are on the crystal's structure and ground state.", "The gap in r²SCAN is typically 20 to 30% too narrow, by our tests."], "caution": "Some of these results are doubtful; see the notes after them.", "values": {"mean_surface_energy_J_per_m2": 1.23, "ionisation_energy_eV": [6.05, 4.06], "electron_affinity_eV": [1.2, -0.79], "ionisation_energy_hse06_eV": [6.68, 4.76], "electron_affinity_hse06_eV": [0.86, -1.07], "filled_surface_states_above_valence_top_eV": 0.59, "empty_surface_states_below_conduction_bottom_eV": 1.66, "mean_tensile_surface_stress_averaged_over_directions_N_per_m": 2.4, "outer_atoms_move_out_from_slab_middle_A": [{"Hf": -0.08, "Sn": -0.07, "O": -0.02}, {"O": -0.01, "Ba": -0.13}]}, "structure": {"cell": {"a": 8.304}, "sites": [["Ba", "8c", 0.25, 0.25, 0.25], ["Hf", "4a", 0, 0, 0], ["Sn", "4b", 0.5, 0.5, 0.5], ["O", "24e", 0.2505, 0, 0]], "relaxed_in": "r²SCAN", "starting_structure": "a calculated one from the Alexandria database", "slab": {"atoms": 50, "thickness_A": 20.8, "surface_cell": {"a": 5.87, "b": 5.87, "gamma": 90.0}}}, "ground_state": {"method": "r²SCAN", "program": "dft", "energy_above_hull_meV_per_atom": 0, "magnetic_order": "none"}, "notes_on_the_results": {"notes": ["The lowest of the face's empty states lies only 0.87 eV under the lower of the two vacuum levels. If it's on that side, it may reach well outside the face."]}, "run_times": {"this_property": ["The learned potential PET-OMat, first guess at the structure, which DFT may not use (10 atoms): 11 s on 4 vCPUs (AMD EPYC).", "The learned potential PET-OMat, screening and relaxations of candidate slabs, 3 runs (at most 128 atoms): from 46 s (1 face) to 3.9 min (8 faces) on 16 vCPUs (AMD EPYC), summing to 7.0 min.", "r²SCAN single point, 10 runs: from 9 s (10 atoms, 108 k-points) to 1.8 min (10 atoms, 1,560 k-points) on 4 vCPUs (AMD EPYC), summing to 5.7 min.", "r²SCAN single point, 9 runs (cell with vacuum): from 19 s (40 atoms, 12 k-points) to 4.6 min (70 atoms, 60 k-points) on 16 vCPUs (AMD EPYC), summing to 16 min.", "r²SCAN relaxation in a fixed cell, 6 runs (cell with vacuum): from 14 s (30 atoms, 9 k-points, 5 steps) to 1.8 min (140 atoms, 3 k-points, 7 steps) on 16 vCPUs (AMD EPYC), summing to 4.8 min.", "r²SCAN single point with band energies, 3 runs (cell with vacuum): from 38 s (50 atoms, 16 k-points, bands at 17 k-points) to 4.7 min (140 atoms, 8 k-points, bands at 13 k-points) on 16 vCPUs (AMD EPYC), summing to 6.4 min.", "r²SCAN single point with band energies (10 atoms, 4×4×4 k-mesh, bands at 1 k-point): 5 s on 4 vCPUs (AMD EPYC).", "HSE06 single point (10 atoms, 4×4×4 k-mesh): 7 s on 16 vCPUs (AMD EPYC).", "HSE06 single point, 3 runs (cell with vacuum): from 23 s (30 atoms, 9 k-points) to 3.8 min (100 atoms, 3 k-points) on 16 vCPUs (AMD EPYC), summing to 5.3 min.", "Together these used 11 vCPU-hours.", "These runs were for 5 cuts of its faces together."]}}